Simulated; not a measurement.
{"material": "amorphous SiO₂/largely crystalline HfO₂ with an oxide layer of 75% Sc and 25% P", "family": "dipole layers between amorphous silica and largely crystalline hafnia", "design": {"dopant": "P", "codopant": "Sc", "share": 75}, "added_cations_1e14_per_cm2": {"P": 1.81, "Sc": 5.44}, "method": "Learned potentials made this structure. NEP89 quenched the two films, and PET-MAD relaxed them, and then, with every mass set to 25 u, melted the middle of the stack at 5000 K, held it at 3200 K for 4.5 ps, cooled it to 1400 K in 9 ps and then to 100 K, and relaxed it. r²SCAN at 500 eV (PAW, Γ point, dipole correction) then relaxed it for up to 12 steps, towards 0.12 eV/Å. Atoms tagged 0 stayed where the potentials put them, and those tagged 2 moved as one body. The undoped stacks' and crystalline oxides' values were calculated beforehand in the DFT code, with the same PAW files. A threshold shift is the vacuum step of a blank, which is the same stack with a layer of HfO₂, less this stack's. In trials with P alone, no chain of bonds joined the silica to the hafnia in 3 of 16 cells. The shift of such a cell is that of two separate faces with the oxide between them, and not of a bonded gate stack.", "check_against_measurements": "This method missed its check: for six elements, differences between mean shifts were 0.32 V off, where 0.25 was allowed and predicting no change gives 0.44. That supports a large change's direction, and not its size. The other quantities are unchecked. No measured shift was compared for P. Measured with Sc alone, in other stacks: −0.05 V for a whole film of its oxide, with fixed charge taken out (Adachi et al., ECS Transactions 11(4), 157, 2007).", "limits": "There is no silicon channel, gate metal or fixed charge, and the layer was put at the interface by hand. The potentials have no explicit long-range electrostatics. PET-MAD's energies favour large dipoles more than r²SCAN's do, so it probably exaggerates differences between layers. The slab's free faces can set its gap. The melt's height is fixed by an assumed volume for each oxide, which the added thickness mostly repeats.", "note": "This is one small glass. Its step scatters from glass to glass by 0.6 to 1.2 V, depending on the layer, so only the mean of many is a prediction. A state's shares are as the DFT code divides it among the atoms, and another division would give other shares.", "zero_of_the_shifts": "The blank only adds HfO₂ to HfO₂, which should shift nothing, yet its vacuum step lies 0.26 ± 0.05 V from that of the stack with no layer, for an unknown cause. So the zero of these shifts is unsure by about that much, and those from the blank were mostly more negative than the measured ones. This layer's mean shift is negative from the blank and positive from the stack with no layer, so the calculation doesn't show which way it moves a threshold.", "threshold_shift_of_all_cells_V": {"mean": -0.219, "standard_error": 0.077, "cells": 128, "mean_from_the_stack_with_no_layer": 0.046}, "r2SCAN": {"vacuum_step_hafnia_less_silica_eV": -2.073, "slab_gap_eV": 3.938, "highest_filled_state_shares": {"O": 0.96, "Si": 0.03, "Hf": 0.0, "P": 0.0, "Sc": 0.01}, "lowest_empty_state_shares": {"O": 0.32, "Si": 0.0, "Hf": 0.26, "P": 0.0, "Sc": 0.41}, "threshold_shift_V": 0.903, "largest_force_left_eV_per_angstrom": 0.059, "dopants": {"P": {"effective_coordination_number": 3.96, "oxygen_bond_angstrom": 1.541, "share_of_its_oxygens_on_Si": 0.25, "share_of_its_oxygens_on_Hf": 0.25}, "Sc": {"effective_coordination_number": 4.26, "oxygen_bond_angstrom": 2.038, "share_of_its_oxygens_on_Si": 0.33, "share_of_its_oxygens_on_Hf": 0.43}}, "Si_O_Si_bridges": 43, "oxygens_on_one_Si": 10, "O_O_bonds": 0}, "structure_from_the_learned_potentials": {"cell_angstrom": [10.5, 10.5, 29.0], "elements": "O O O O O Si Si O O O O O O O Si O O Si O O O Si Si Si Si O O Si O O O Si O Si O O O O O O O Si O O O Si O Si O O Si Si O O Si O Si O O Si Si O O O Si O Si O O Si O Si Hf Hf Hf Hf Hf O O O O Hf O O Hf O Hf Hf Hf O O O O Hf O Hf O O O O O O O O O O O O O O O Hf Hf O Hf O Hf O O O Hf O Hf O O O O Hf O Hf O Hf Hf Hf O O O O O O O O O Hf P O Sc O O O O Sc O Sc Sc O O O O O P O Sc O Sc O", "tags": "1110111100111110000111101000101100000110110110000100000100101100011000012121212121222121221112221112222122112112122122121111221111112122122122111111111111111111111111", "positions_angstrom": [[3.646, 8.606, 12.592], [2.453, 7.648, 10.367], [2.135, 4.634, 10.043], [6.349, 4.383, 5.671], [6.941, 8.935, 9.21], [3.441, 7.342, 11.615], [2.665, 4.511, 11.6], [4.907, 6.979, 11.098], [3.03, 7.819, 6.024], [0.044, 4.913, 8.402], [7.586, 9.939, 11.537], [9.545, 1.702, 11.915], [2.248, 10.279, 13.952], [7.571, 7.55, 14.014], [2.829, 1.128, 10.709], [4.617, 9.996, 6.192], [5.6, 1.878, 5.678], [1.66, 4.864, 8.458], [2.139, 3.711, 7.426], [2.778, 5.994, 12.268], [7.546, 7.332, 11.224], [6.687, 3.944, 16.077], [2.461, 8.865, 9.312], [7.954, 4.515, 5.936], [6.349, 6.375, 10.723], [3.749, 8.804, 8.373], [10.024, 2.492, 7.357], [2.183, 3.877, 5.805], [6.044, 2.791, 10.07], [4.959, 3.397, 7.751], [4.973, 10.267, 14.214], [10.338, 1.774, 10.543], [3.728, 3.622, 5.375], [8.817, 10.15, 6.072], [9.662, 0.844, 5.34], [1.021, 2.878, 5.21], [1.15, 9.013, 8.37], [8.18, 3.186, 16.177], [6.422, 6.352, 9.099], [2.187, 6.271, 7.863], [1.456, 1.992, 10.822], [5.734, 3.514, 11.511], [5.723, 0.973, 8.15], [9.419, 8.574, 9.902], [2.466, 10.158, 10.228], [6.803, 7.678, 8.223], [1.872, 5.429, 5.396], [10.202, 9.527, 8.854], [5.679, 7.827, 7.054], [6.387, 2.596, 12.619], [5.149, 3.364, 6.123], [10.038, 2.383, 5.729], [9.385, 9.998, 7.573], [8.171, 4.303, 7.551], [5.798, 0.552, 6.568], [3.688, 1.862, 9.559], [9.48, 3.697, 8.299], [8.848, 3.365, 5.19], [10.322, 0.428, 9.669], [4.233, 8.568, 6.858], [7.91, 8.758, 10.535], [9.535, 2.997, 9.756], [7.244, 10.468, 6.188], [8.555, 5.945, 5.419], [9.135, 7.288, 6.138], [4.105, 3.784, 11.64], [5.097, 2.257, 8.894], [8.223, 7.359, 7.497], [0.26, 7.228, 6.316], [1.817, 6.752, 6.352], [8.934, 8.699, 5.337], [3.656, 10.126, 13.207], [0.97, 1.396, 23.374], [5.242, 4.988, 19.58], [3.565, 3.146, 22.289], [10.327, 8.428, 19.679], [8.813, 6.646, 22.266], [3.848, 3.142, 20.158], [2.448, 4.895, 21.994], [6.263, 6.673, 19.476], [7.693, 4.897, 21.981], [2.591, 3.17, 18.558], [4.936, 3.15, 23.763], [7.378, 10.141, 23.799], [6.23, 1.395, 23.385], [9.115, 8.67, 17.984], [3.566, 6.648, 22.286], [7.89, 3.154, 18.483], [8.811, 10.146, 22.265], [2.122, 3.144, 23.81], [9.002, 6.672, 15.861], [3.844, 10.262, 20.085], [3.269, 0.035, 16.51], [6.23, 4.896, 23.383], [10.18, 3.146, 23.741], [0.974, 4.894, 23.376], [10.418, 10.343, 15.882], [5.598, 2.859, 15.644], [1.234, 4.646, 17.897], [4.975, 1.402, 21.804], [4.975, 8.396, 21.802], [7.379, 6.646, 23.797], [2.121, 6.647, 23.803], [6.629, 1.543, 18.178], [7.694, 8.396, 21.978], [10.222, 1.4, 21.784], [6.399, 3.291, 19.942], [3.775, 8.298, 18.202], [10.223, 8.4, 21.786], [9.111, 3.132, 20.124], [3.72, 4.962, 18.169], [6.232, 8.394, 23.381], [10.378, 5.225, 16.465], [7.378, 3.147, 23.799], [0.974, 8.397, 23.374], [3.768, 6.599, 20.153], [3.563, 10.149, 22.286], [4.934, 10.149, 23.758], [7.996, 0.427, 14.221], [2.12, 10.147, 23.807], [2.497, 6.674, 18.228], [1.132, 3.163, 19.954], [5.279, 1.489, 19.726], [9.032, 10.187, 20.094], [10.181, 6.647, 23.74], [4.934, 6.648, 23.762], [1.084, 10.186, 19.92], [7.821, 10.267, 18.278], [6.849, 10.307, 16.454], [5.121, 8.229, 19.725], [1.243, 8.672, 18.013], [10.404, 4.963, 19.73], [8.811, 3.147, 22.266], [2.63, 10.179, 18.43], [2.447, 1.399, 21.991], [10.222, 4.895, 21.788], [0.239, 2.134, 14.383], [2.449, 8.4, 21.993], [4.973, 4.901, 21.803], [4.069, 1.688, 18.13], [10.178, 10.152, 23.74], [7.694, 1.396, 21.988], [9.215, 4.766, 18.089], [0.029, 1.388, 19.66], [7.496, 6.796, 15.337], [6.444, 4.416, 17.638], [6.719, 9.358, 14.671], [0.614, 4.508, 14.783], [1.126, 6.661, 19.631], [9.225, 6.668, 20.183], [9.155, 1.402, 18.042], [1.734, 0.773, 15.46], [1.119, 6.754, 16.516], [10.408, 8.462, 16.489], [5.125, 1.064, 16.335], [2.479, 2.751, 14.988], [6.487, 4.946, 11.428], [3.69, 0.831, 12.071], [1.676, 3.696, 12.728], [6.65, 7.661, 16.237], [1.296, 3.269, 14.175], [6.956, 5.324, 15.172], [9.098, 1.349, 15.492], [6.292, 9.915, 19.5], [7.752, 1.186, 12.367], [1.474, 1.46, 18.04]]}, "structure_after_r2SCAN": {"cell_angstrom": [10.5, 10.5, 29.0], "elements": "O O O O O Si Si O O O O O O O Si O O Si O O O Si Si Si Si O O Si O O O Si O Si O O O O O O O Si O O O Si O Si O O Si Si O O Si O Si O O Si Si O O O Si O Si O O Si O Si Hf Hf Hf Hf Hf O O O O Hf O O Hf O Hf Hf Hf O O O O Hf O Hf O O O O O O O O O O O O O O O Hf Hf O Hf O Hf O O O Hf O Hf O O O O Hf O Hf O Hf Hf Hf O O O O O O O O O Hf P O Sc O O O O Sc O Sc Sc O O O O O P O Sc O Sc O", "tags": "1110111100111110000111101000101100000110110110000100000100101100011000012121212121222121221112221112222122112112122122121111221111112122122122111111111111111111111111", "positions_angstrom": [[3.556, 8.783, 12.674], [2.457, 7.757, 10.415], [2.147, 4.734, 10.027], [6.349, 4.383, 5.671], [6.95, 8.942, 9.2], [3.464, 7.522, 11.66], [2.632, 4.678, 11.579], [4.955, 7.268, 11.145], [3.03, 7.819, 6.024], [0.044, 4.913, 8.402], [7.562, 10.012, 11.477], [9.539, 1.701, 11.906], [2.055, 10.562, 13.848], [7.338, 8.106, 13.906], [2.781, 1.227, 10.636], [4.617, 9.996, 6.192], [5.6, 1.878, 5.678], [1.66, 4.864, 8.458], [2.139, 3.711, 7.426], [2.881, 6.128, 12.277], [7.577, 7.35, 11.218], [6.46, 4.544, 15.96], [2.464, 8.92, 9.305], [7.954, 4.515, 5.936], [6.303, 6.479, 10.743], [3.749, 8.804, 8.373], [10.024, 2.492, 7.357], [2.183, 3.877, 5.805], [5.969, 2.764, 10.14], [4.959, 3.397, 7.751], [4.746, 10.631, 14.238], [10.315, 1.788, 10.523], [3.728, 3.622, 5.375], [8.817, 10.15, 6.072], [9.662, 0.844, 5.34], [1.021, 2.878, 5.21], [1.15, 9.013, 8.37], [7.921, 3.748, 16.072], [6.371, 6.388, 9.123], [2.187, 6.271, 7.863], [1.414, 2.081, 10.793], [5.617, 3.58, 11.539], [5.723, 0.973, 8.15], [9.426, 8.595, 9.92], [2.457, 10.249, 10.166], [6.803, 7.678, 8.223], [1.872, 5.429, 5.396], [10.202, 9.527, 8.854], [5.679, 7.827, 7.054], [6.325, 2.727, 12.667], [5.149, 3.364, 6.123], [10.038, 2.383, 5.729], [9.385, 9.998, 7.573], [8.171, 4.303, 7.551], [5.798, 0.552, 6.568], [3.625, 1.942, 9.474], [9.48, 3.697, 8.299], [8.848, 3.365, 5.19], [10.326, 0.444, 9.654], [4.233, 8.568, 6.858], [7.912, 8.789, 10.532], [9.471, 2.993, 9.752], [7.244, 10.468, 6.188], [8.555, 5.945, 5.419], [9.135, 7.288, 6.138], [3.988, 3.806, 11.677], [5.081, 2.262, 8.887], [8.223, 7.359, 7.497], [0.26, 7.228, 6.316], [1.817, 6.752, 6.352], [8.934, 8.699, 5.337], [3.502, 10.343, 13.188], [0.804, 2.135, 23.267], [5.065, 5.707, 19.464], [3.398, 3.885, 22.182], [10.15, 9.131, 19.564], [8.646, 7.385, 22.159], [3.674, 3.863, 20.048], [2.282, 5.633, 21.887], [6.074, 7.394, 19.346], [7.527, 5.636, 21.875], [2.409, 3.876, 18.46], [4.769, 3.889, 23.656], [7.211, 10.879, 23.692], [6.063, 2.133, 23.279], [8.919, 9.356, 17.892], [3.399, 7.386, 22.18], [7.711, 3.845, 18.36], [8.644, 10.884, 22.158], [1.955, 3.882, 23.704], [8.838, 7.25, 15.708], [3.652, 10.994, 19.982], [3.015, 0.725, 16.4], [6.064, 5.634, 23.276], [10.013, 3.884, 23.634], [0.808, 5.632, 23.269], [10.196, 10.958, 15.792], [5.334, 3.492, 15.541], [1.074, 5.339, 17.778], [4.808, 2.141, 21.697], [4.809, 9.135, 21.696], [7.212, 7.385, 23.69], [1.954, 7.385, 23.696], [6.463, 2.222, 18.12], [7.528, 9.134, 21.872], [10.055, 2.138, 21.678], [6.223, 4.019, 19.829], [3.588, 9.022, 18.092], [10.056, 9.139, 21.679], [8.93, 3.862, 20.014], [3.543, 5.686, 18.066], [6.065, 9.132, 23.274], [10.26, 5.859, 16.315], [7.212, 3.886, 23.692], [0.807, 9.136, 23.267], [3.588, 7.331, 20.051], [3.397, 10.888, 22.179], [4.768, 10.888, 23.651], [7.861, 0.8, 14.094], [1.953, 10.885, 23.7], [2.32, 7.39, 18.093], [0.96, 3.906, 19.866], [5.09, 2.208, 19.615], [8.853, 10.906, 20.0], [10.014, 7.386, 23.634], [4.768, 7.386, 23.656], [0.896, 10.887, 19.822], [7.647, 10.968, 18.215], [6.686, 10.993, 16.373], [4.93, 8.942, 19.617], [1.047, 9.361, 17.896], [10.218, 5.674, 19.602], [8.645, 3.886, 22.159], [2.419, 10.885, 18.335], [2.28, 2.137, 21.884], [10.056, 5.633, 21.681], [-0.029, 2.709, 14.307], [2.283, 9.138, 21.886], [4.806, 5.639, 21.696], [3.889, 2.376, 18.014], [10.012, 10.89, 23.633], [7.527, 2.134, 21.881], [9.065, 5.423, 17.928], [-0.148, 2.111, 19.556], [7.322, 7.359, 15.225], [6.243, 5.072, 17.504], [6.533, 9.879, 14.668], [0.531, 5.071, 14.669], [0.949, 7.363, 19.495], [9.053, 7.383, 20.069], [8.979, 2.093, 17.952], [1.502, 1.249, 15.216], [0.939, 7.423, 16.387], [10.187, 9.096, 16.385], [4.885, 1.686, 16.213], [2.268, 3.207, 14.86], [6.308, 5.037, 11.426], [3.644, 0.965, 11.997], [1.447, 4.032, 12.598], [6.526, 8.226, 16.174], [1.087, 3.765, 14.078], [6.757, 5.905, 15.043], [8.808, 1.892, 15.353], [6.11, 10.61, 19.42], [7.676, 1.329, 12.156], [1.289, 2.175, 18.006]]}, "run_times": ["melt and quench of 2 cells with the learned potential PET-MAD, 64 runs (166 atoms): 2,189 to 5,757 s each on 4 vCPUs (AMD EPYC, Intel Xeon).", "r²SCAN relaxation, 128 runs (166 atoms): 149 to 872 s each on 16 vCPUs (AMD EPYC, Intel Xeon).", "HSE06 single point, 4 runs (166 atoms): 520 to 951 s each on 16 vCPUs (AMD EPYC, Intel Xeon)."]}